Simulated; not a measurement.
{"formula": "CsGdTe4", "space_group": "P4/nbm", "property": "relaxed structure and formation energy", "method": {"name": "r²SCAN+rVV10", "program": "dft", "known_error": "On compounds with a large volume per atom in our tests, it missed measured formation enthalpies by 0.06 eV per atom and volumes by 1.7% on average. Its competing phases and elements may have used any of our builds. Put on one zero, their energies agreed within 0.13 meV per atom in nine of ten, but about one magnetic run in fifty ended in another state."}, "notes": ["A learned potential took the relaxation's first steps, and DFT finished it. No distortion of lower symmetry was looked for, except any that an order of spins or orbitals brings, so the crystal may be unstable against one.", "The values with spin–orbit coupling rest on a further run, with no atom moved and the spins started along c. All the others leave it out.", "The hull is built from a list of measured and predicted phases of these elements, in the same method. Most of those were relaxed by a learned potential and then loosely by DFT, which in a few left the potential's cell as it was.", "The formation energy is relative to bcc Cs, ferromagnetic hcp Gd and trigonal Te.", "Our list of phases has no other structure of this formula, so none was compared.", "Its gap is called direct or indirect in the zone of the magnetic cell, which is twice as large as the crystal's primitive cell and folds its bands.", "r²SCAN+rVV10 can choose the wrong magnetic order, or give one to a crystal that really has none."], "caution": "Some of these results are doubtful; see the notes after them.", "values": {"formation_energy_eV_per_atom": -1.127, "energy_above_hull_meV_per_atom": 0, "cohesive_energy_eV_per_atom": 3.64, "band_gap_eV": 0.48, "gap_is_direct": false, "least_direct_gap_eV": 0.62, "density_g_per_cm3": 5.96, "volume_Å3_per_atom": 37.16, "magnetic_order": "antiferromagnetic", "kind_of_order_is_decided_in_this_method": true, "net_moment_μB_per_formula_unit": 0.0, "formation_energy_with_spin_orbit_eV_per_atom": -1.121, "band_gap_with_spin_orbit_eV": 0.43, "dimensions_of_bonding": 3, "is_polar": false, "nearest_neighbours_Å": {"Te–Te": 2.8, "Gd–Te": 3.22, "Cs–Te": 3.9}, "neighbours": {"Cs": "8 Te at 3.90 Å", "Gd": "8 Te at 3.22 Å [GdTe₈ square antiprism]", "Te": "1 Te at 2.80 Å, 2 Gd at 3.22 Å and 2 Cs at 3.90 Å"}, "lowest_mixture_of_other_formulas": [{"formula": "GdTe3", "space_group": "Cmcm", "share_of_atoms": 0.381, "formation_energy_eV_per_atom": -1.089, "structure_is_by_analogy": true}, {"formula": "Cs2Te5", "space_group": "Cmcm", "share_of_atoms": 0.333, "formation_energy_eV_per_atom": -0.686, "structure_is_from": "the Materials Project"}, {"formula": "CsGdTe2", "space_group": "P6_3/mmc", "share_of_atoms": 0.286, "formation_energy_eV_per_atom": -1.647, "structure_is_by_analogy": true}], "energy_above_that_mixture_meV_per_atom": -13}, "structure": {"origin_choice": 2, "cell": {"a": 6.879, "c": 9.424}, "sites": [["Cs", "2a", 0.25, 0.25, 0], ["Gd", "2b", 0.25, 0.25, 0.5], ["Te", "8m", 0.1061, 0.8939, 0.3048]], "relaxed_in": "r²SCAN+rVV10", "before_relaxation": {"source": "a measured one from the Crystallography Open Database", "space_group": "P4/nbm", "origin_choice": 2, "cell": {"a": 6.875, "c": 9.419}, "sites": [["Cs", "2a", 0.25, 0.25, 0], ["Gd", "2b", 0.25, 0.25, 0.5], ["Te", "8m", 0.1068, 0.8932, 0.306]]}}, "measured": ["Measured at an unlisted temperature: a = 6.875 Å and c = 9.419 Å (Acta Crystallographica C, 1997; COD 2005978). The relaxed volume is 0.2% larger. In the measured cell, the relaxed fractional coordinates put every atom within 0.02 Å of its measured place."], "notes_on_the_results": {"notes": ["Through its 8 Te, Gd shares edges with 4 Gd. That count leaves out Cs.", "The relaxed crystal is itself among the listed phases, one from the Materials Project, and the Materials Project or the COD lists a sample in its space group.", "In r²SCAN+rVV10, a gap as narrow as this crystal's is often half the real one, or less."]}, "run_times": {"relaxation_and_ground_state": ["The learned potential PET-OMat, first guess at the structure, which DFT may not use (12 atoms): 14 s on 4 vCPUs (Intel Xeon).", "r²SCAN+rVV10 single point, 6 runs (12 atoms, spin-polarised): from 19 s (54 k-points, light settings) to 29 s (75 k-points, light settings) on 4 vCPUs (AMD EPYC), summing to 2.3 min.", "r²SCAN+rVV10 single point, 7 runs (spin-polarised): from 8 s (24 atoms, 3×3×3 k-mesh, light settings) to 18 s (12 atoms, 128 k-points) on 16 vCPUs (AMD EPYC), summing to 98 s.", "r²SCAN+rVV10 relaxation, 3 runs (spin-polarised): from 11 s (12 atoms, 96 k-points, 2 steps) to 22 s (24 atoms, 48 k-points, 2 steps) on 16 vCPUs (AMD EPYC), summing to 51 s.", "r²SCAN+rVV10 single point with band energies, 4 runs (24 atoms, spin-polarised): from 46 s (3×3×3 k-mesh, bands at 13 k-points) to 69 s (48 k-points, bands at 35 k-points) on 16 vCPUs (AMD EPYC), summing to 3.6 min.", "r²SCAN+rVV10+SOC single point with band energies (24 atoms, 3×3×3 k-mesh, bands at 13 k-points): 16 min on 16 vCPUs (AMD EPYC).", "Together these used 6.0 vCPU-hours."]}}